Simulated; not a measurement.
{"formula": "Rh6CuGa5", "space_group": "Cmmm", "property": "optical response and colour of a metal", "method": {"name": "r²SCAN", "program": "dft", "known_error": "In our tests on 21 metals, its reflectance near 633 nm missed the measured one by 4 percentage points in the median, but by 19 to 28 in copper, TiN and AuAl₂, and in an earlier test by 38 in VN."}, "notes": ["The spectrum is that of independent particles, without local fields or spin–orbit coupling. The free electrons' damping isn't calculated, but taken as 0.1 eV. The transitions between bands are smeared by 0.1 eV, and their lifetimes, which would smooth peaks and dips, are left out.", "A reflectance is a flat surface's at normal incidence, and the colour is that of its mirror reflection in daylight. They and ε are means over polarisations. The film is free-standing and has that mean ε, and the sunlight is AM1.5G. The sphere is far smaller than the wavelength, and a value for a range is a mean over photon energy.", "The lowest plasmon is taken as the first energy at which ε₁ rises through zero with an ε₂ under 2, or under 5 if that zero is sharp. The strongest peak of energy loss can lie far higher. Over 8 eV ε₁ often grazes zero, so the plasmon can be many eV wide, and another zero could have counted. Its energy hasn't been tested against measurement."], "values": {"unscreened_plasma_energy_of_free_electrons_eV": 4.42, "least_unscreened_plasma_energy_over_polarisations_eV": 4.25, "polarisation_of_plasmon_and_onset": "none, as they are those of the mean ε", "lowest_plasmon_eV": 19.5, "interband_onset_eV": null, "reflectance_percent": {"450 nm": 49, "550 nm": 49, "633 nm": 50, "650 nm": 50}, "permittivity_at_633_nm": {"ε1": 2.9, "ε2": 19}, "interband_ε2": {"0.5 eV": 32, "0.75 eV": 21, "1 eV": 20, "1.25 eV": 22, "1.5 eV": 22, "2 eV": 18, "3 eV": 13, "5 eV": 4.9}, "colour_CIELAB": {"L*": 76, "a*": 0, "b*": 0, "C*": 0}, "sunlight_absorbed_by_an_opaque_piece_percent": 46, "daylight_through_a_10_nm_film_percent": 25, "width_of_hyperbolic_range_eV": 0.0, "absorption_of_a_small_sphere_in_water_um2_per_um3": {"400 to 700 nm": 15, "700 to 1350 nm": 6.0}, "mean_interband_ε2_from_800_to_2500_nm": 22}, "structure": {"cell": {"a": 4.221, "b": 12.68, "c": 5.982}, "sites": [["Rh", "4k", 0, 0, 0.2564], ["Rh", "8n", 0, 0.331, 0.2499], ["Cu", "2b", 0.5, 0, 0], ["Ga", "2c", 0.5, 0, 0.5], ["Ga", "4i", 0, 0.1605, 0], ["Ga", "4j", 0, 0.1672, 0.5]], "relaxed_in": "r²SCAN", "starting_structure": "a calculated one from the Alexandria database"}, "ground_state": {"method": "r²SCAN", "program": "dft", "energy_above_hull_meV_per_atom": 0, "magnetic_order": "none"}, "notes_on_the_results": {"notes": ["The free electrons' plasma energy is 4.42 eV (4.5 along a, 4.3 along b and 4.5 along c). The mean ε₁ first rises through zero at 1.01 eV, but with an ε₂ of 22 that is too damped to count as a plasmon. The lowest zero that is sharp, or has little loss, is the plasmon at 19.50 eV.", "The mean ε₂ of the transitions between bands is already over 1 at 0.3 eV, the lowest energy that is looked at, so no onset is given. A clear window, in which it stays under 1 just above the plasmon, is looked for only where the plasmon lies under 5 eV.", "Between 0.5 and 5 eV, a small sphere of it in water absorbs with its most prominent peak at 4.68 eV, where its cross-section for each volume is 59 μm² per μm³ and ε is 0.24 + 5.9i for the polarisation that absorbs most. The sphere's plasmon needs ε₁ near −3.5 and a small ε₂.", "From 3.38 eV to 3.69 eV, ε₁ is negative for one polarisation and positive for another, and that is the widest of several such stretches. But to count as hyperbolic it has to be larger in size than ε₂ in both, and no such range is 0.05 eV wide. Within that stretch it comes nearest at 3.52 eV, where ε is 0.35 + 11i along a, −0.43 + 11i along b and 0.13 + 11i along c."]}, "run_times": {"this_property": ["r²SCAN single point with independent-particle optics (12 atoms, 420 k-points, 210-point k-mesh for the optics, 175 bands, k·p interpolation between the k-points): 3.7 min on 4 vCPUs (AMD EPYC)."]}}